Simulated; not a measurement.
{"reaction": "GeH2Me2 → GeHMe2 + H", "what": "Loss of H from dimethylgermane as a radical, in the gas", "ligands": {"Me": "methyl"}, "about": "Each species is calculated as one uncharged molecule in vacuum, in its lowest form found, whatever its form in a real solid, liquid or vapour. Molecules are chosen to fill series, and some have never been made.", "series": ["Loss of H from MH2Me2 as a radical, in the gas", "Loss of X from GeMe2X2 as a radical, in the gas", "Loss of H from GeH2Z2 as a radical, in the gas", "Loss of H from GeHₙMe₄₋ₙ as a radical, in the gas"], "method": {"program": "The DFT code, in Gaussian basis sets, with all electrons and scalar relativity (X2C).", "structures": "Shapes, conformers and spins were searched with the learned potential OrbMol-v2. The lowest few of each spin were then relaxed in PBE0-D3(BJ), which also gave the harmonic vibrations. That used x2c-TZVPPall on C and H, and the energies' basis on other atoms.", "energies": "Single points on those structures, each with a search for lower electronic states, in x2c-TZVPPall (quadruple zeta from K on) with added diffuse functions, and with no counterpoise correction. Open shells are unrestricted, and so is a singlet where that lowers it. Each species has the spin that is lowest in ωB97M-V, which is the main method. ωB97M(2) is a double hybrid.", "CCSD(T)": "On restricted Hartree–Fock orbitals, in x2c-TZVPPall, plus MP2's change on going to x2c-QZVPPall with added diffuse functions. Hf to Hg instead have cc-pwCVTZ-PP and cc-pwCVQZ-PP, with core potentials. The valence is correlated, with any shells just under it, and the rest is frozen. It isn't extrapolated to a complete basis.", "thermal_terms": "An ideal gas at 1 bar, of rigid rotors with PBE0-D3(BJ)'s unscaled harmonic vibrations. The entropy of modes under about 100 cm⁻¹ is damped by Grimme's formula. Only one conformer counts, so entropies and free energies of floppy molecules are rough. All the methods share these terms, and the spin–orbit shift.", "charges_and_bond_orders": "Intrinsic charges and spin populations come from the DFT code's own form of intrinsic atomic orbitals, and bond orders are Wiberg–Mayer indices in similar orbitals.", "spin_orbit_coupling": "Only degenerate radicals' first-order lowering is counted, from their PBE0 orbitals, or for a free atom from the DFT code's built-in PBE atom."}, "check_against_measurements": "On 36 measured main-group bond enthalpies (nearly all to H, halogens or alkyls, and none of them to Ga or In), ωB97M-V is off by a mean of 10 kJ/mol (3.1%), and passes the marks that were set beforehand. Its changes between like molecules are 18% off, and 40 of the 40 clear ones have the right sign. The other methods' mean errors are PBE0-D3(BJ) 4.7% on 39, r²SCAN-D4 5.4% on 39, ωB97M(2) 3.3%, CCSD(T) 3.3% on 38. Cases that the two ωB97M functionals were probably fitted to don't count for those.", "check_of_the_search": "Of 139 random reactions that were searched again, with 2.5 times the effort and other random starts, 0 of 263 species and 2 of 32 saddles came out over 4 kJ/mol lower. The largest fall in a barrier was 41 kJ/mol (13%). The reaction enthalpies moved by a mean of 0.1 kJ/mol (0.04%). That leaves out 1 whose repeat hadn't ended.", "products_less_reactants": {"enthalpy_at_298_K_kJ_per_mol": {"ωB97M-V": 354.2, "PBE0-D3(BJ)": 343.6, "r²SCAN-D4": 345.4, "ωB97M(2)": 359.4, "CCSD(T)": 360.4}, "agreement": "The 5 values agree on its sign. They span 17 kJ/mol, or 5% of ωB97M-V's.", "its_parts_kJ_per_mol": {"ωB97M-V electronic energy": 372.3, "spin–orbit shift": 0.0, "PBE0-D3(BJ) zero-point energy": -24.0, "heating to 298 K": 5.9}, "PBE0-D3(BJ)_entropy_at_298_K_J_per_mol_K": 125, "ωB97M-V_Gibbs_energy_at_1_bar_kJ_per_mol": {"298 K": 317, "500 K": 291, "700 K": 265}, "D3(BJ)_dispersion's_part_of_PBE0's_value_kJ_per_mol": 1.2}, "the_broken_bond_in_PBE0-D3(BJ)": {"ligand": "H", "distances_Å": {"Ge–H": 1.535}, "bond_order": 0.95, "relaxed_force_constant_N_per_m": 260, "ligand's_intrinsic_charge_e": -0.11, "ligand's_Bader_charge_e": -0.37, "electronic_energy_to_part_the_unrelaxed_fragments_kJ_per_mol": 361, "their_relaxation_afterwards_kJ_per_mol": {"the rest": 0, "the ligand": 0}}, "ceilings_on_the_rate": {"method": "A rough ceiling, as no path was searched: the equilibrium constant, times the rate at which the two products would rejoin if every collision of hard spheres 5 Å across did so, and at most kT/h. A barrier to rejoining, a change of spin or the need to line up makes the real rate lower, perhaps by powers of ten. It's the forward rate alone, in the high-pressure limit, so a small molecule at a reactor's pressure can be far slower, and a surface far faster. The rates aren't checked against measurements, and an error of 10 kJ/mol changes one 8-fold at 300 °C. The methods share their entropies, whose error can be tenfold too, and isn't in the spread.", "200 °C": {"log10_of_the_rate_per_s": {"ωB97M-V": -21.9, "PBE0-D3(BJ)": -20.8, "r²SCAN-D4": -21.0, "ωB97M(2)": -22.5, "CCSD(T)": -22.6}, "spread_across_methods_in_powers_of_ten": 1.9, "in_ωB97M-V": {"set_by": "the products' parting", "ΔH_kJ_per_mol": 357, "log10_of_the_prefactor_of_exp(−ΔH/RT)_per_s": 17.4}}, "300 °C": {"log10_of_the_rate_per_s": {"ωB97M-V": -15.1, "PBE0-D3(BJ)": -14.1, "r²SCAN-D4": -14.3, "ωB97M(2)": -15.6, "CCSD(T)": -15.7}, "spread_across_methods_in_powers_of_ten": 1.5, "in_ωB97M-V": {"set_by": "the products' parting", "ΔH_kJ_per_mol": 358, "log10_of_the_prefactor_of_exp(−ΔH/RT)_per_s": 17.5}}, "400 °C": {"log10_of_the_rate_per_s": {"ωB97M-V": -10.3, "PBE0-D3(BJ)": -9.5, "r²SCAN-D4": -9.6, "ωB97M(2)": -10.7, "CCSD(T)": -10.8}, "spread_across_methods_in_powers_of_ten": 1.3, "in_ωB97M-V": {"set_by": "the products' parting", "ΔH_kJ_per_mol": 358, "log10_of_the_prefactor_of_exp(−ΔH/RT)_per_s": 17.5}}}, "species": [{"species": "GeH2Me2", "name": "dimethylgermane", "formula": "C2H8Ge", "spin": "singlet", "starts_relaxed": {"by the learned potential": 16, "by DFT, until clearly higher": 1}, "in_PBE0-D3(BJ)": {"bonds_to_the_centre": [{"ligand": "H", "count": 2, "distances_Å": {"Ge–H": 1.535}, "bond_order": 0.95, "relaxed_force_constant_N_per_m": 260, "ligand's_intrinsic_charge_e": -0.11}, {"ligand": "Me", "count": 2, "distances_Å": {"Ge–C": 1.948}, "bond_order": 0.94, "relaxed_force_constant_N_per_m": 261, "ligand's_intrinsic_charge_e": -0.24}], "angles_degrees": {"C–Ge–C": [111], "C–Ge–H": [110], "H–Ge–H": [108]}, "centre's_charge_e": {"intrinsic": 0.69, "Bader": 1.49}, "dipole_moment_D": 0.7, "highest_filled_level_eV": -8.5, "orbital_gap_eV": 8.33, "zero_point_energy_kJ_per_mol": 233.0, "entropy_at_298_K_J_per_mol_K": 312, "strongest_harmonic_infrared_bands_[cm⁻¹,km/mol]": [[610, 53], [850, 237], [893, 34], [2116, 306], [3152, 30]], "atoms_Å": "Ge 0.000 0.000 0.000; H -0.609 -1.404 0.119; H 0.763 0.294 1.298; C -1.420 1.312 -0.234; H -2.105 1.294 0.614; H -0.998 2.314 -0.318; H -1.985 1.096 -1.141; C 1.233 0.052 -1.507; H 1.684 1.042 -1.590; H 2.029 -0.682 -1.380; H 0.703 -0.167 -2.434"}}, {"species": "GeHMe2", "name": "hydridodimethylgermanium", "formula": "C2H7Ge", "spin": "doublet", "⟨S²⟩_in_ωB97M-V": 0.751, "starts_relaxed": {"by the learned potential": 16, "by DFT, until clearly higher": 1}, "in_PBE0-D3(BJ)": {"bonds_to_the_centre": [{"ligand": "H", "count": 1, "distances_Å": {"Ge–H": 1.546}, "bond_order": 0.94, "relaxed_force_constant_N_per_m": 243, "ligand's_intrinsic_charge_e": -0.1}, {"ligand": "Me", "count": 2, "distances_Å": {"Ge–C": 1.958}, "bond_order": 0.96, "relaxed_force_constant_N_per_m": 243, "ligand's_intrinsic_charge_e": -0.22}], "angles_degrees": {"C–Ge–C": [111], "C–Ge–H": [110]}, "centre's_charge_e": {"intrinsic": 0.55, "Bader": 1.07}, "centre's_intrinsic_spin_population": 0.89, "dipole_moment_D": 0.84, "highest_filled_level_eV": -5.5, "orbital_gap_eV": 3.39, "zero_point_energy_kJ_per_mol": 209.0, "entropy_at_298_K_J_per_mol_K": 322, "strongest_harmonic_infrared_bands_[cm⁻¹,km/mol]": [[597, 49], [835, 52], [853, 87], [2048, 181], [3049, 16]], "atoms_Å": "Ge 0.000 0.000 0.000; H -0.546 -0.713 -1.258; C -1.225 1.426 0.547; H -0.860 1.908 1.454; H -1.291 2.175 -0.246; H -2.220 1.024 0.735; C 1.785 0.721 -0.356; H 2.186 1.191 0.542; H 1.724 1.472 -1.147; H 2.463 -0.069 -0.674"}}, {"species": "H", "name": "hydrogen atom", "formula": "H", "smiles": "[H]", "spin": "doublet", "⟨S²⟩_in_ωB97M-V": 0.75}], "run_times": ["search over shapes, conformers and spins, with the learned potential OrbMol-v2, 2 runs (10 to 11 atoms): 32 to 37 s each on 4 vCPUs (AMD EPYC).", "PBE0-D3(BJ) relaxations and vibrations, in the DFT code, 3 runs (1 to 11 atoms): 4 to 160 s each on 4 vCPUs (AMD EPYC, Intel Xeon).", "single points in four functionals, with PBE0's charges and bond orders, in the DFT code, 3 runs (1 to 11 atoms): 7 to 111 s each on 4 vCPUs (AMD EPYC, Intel Xeon).", "CCSD(T) in a triple-zeta basis, and MP2 in a quadruple-zeta one, in the DFT code, 2 runs (10 to 11 atoms): 34 to 88 s each on 8 vCPUs (AMD EPYC).", "CCSD(T) in a triple-zeta basis, and MP2 in a quadruple-zeta one, in the DFT code (1 atoms): 2 s on 4 vCPUs (AMD EPYC).", "PBE0-D3(BJ) single points of the two unrelaxed fragments, in the DFT code (10 atoms): 11 s on 4 vCPUs (AMD EPYC)."]}